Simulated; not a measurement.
{"formula": "Y6CrO12", "space_group": "R-3", "property": "spin–orbit splittings at the band edges", "method": {"name": "r²SCAN with spin–orbit coupling", "program": "dft", "known_error": "In our tests on 11 semiconductors with no atom heavier than tellurium, r²SCAN's split-off energies were typically 5% under the measured ones (in Carrier and Wei, arXiv:cond-mat/0403409), while its gaps are usually too narrow, and its spin splittings have had only one test against measurement (Sakano et al., arXiv:1205.3005)."}, "notes": ["The bands, and so the gap, were made self-consistent with spin–orbit coupling, with no atom moved.", "The crystal has an inversion, which with time reversal keeps every level twofold, so no band's spins are split.", "Coordinates of k are in the reciprocal axes of the conventional cell."], "caution": "Some of these results are doubtful; see the notes after them.", "values": {"r²SCAN_gap_without_the_coupling_eV": 0.95, "r²SCAN_gap_with_the_coupling_eV": 0.95, "valence_top_at": "near k = (0.41, −0.4, 0.19)", "conduction_bottom_at": "zone-boundary point k = (0.5, 0.5, 0)", "valence_spin_splitting_meV": 0, "valence_spin_splitting_coefficient_α_eV_Å": 0, "conduction_spin_splitting_meV": 0, "conduction_spin_splitting_coefficient_α_eV_Å": 0}, "structure": {"cell": {"a": 9.651, "c": 9.282}, "sites": [["Y", "18f", 0.0459, 0.2577, 0.6455], ["Cr", "3a", 0, 0, 0], ["O", "18f", 0.0339, 0.2252, 0.4019], ["O", "18f", 0.041, 0.178, 0.8907]], "relaxed_in": "r²SCAN", "starting_structure": "a guess, made by putting other elements into another crystal's structure, and relaxing or resizing it with learned potentials"}, "ground_state": {"method": "r²SCAN", "program": "dft", "energy_above_hull_meV_per_atom": 88, "magnetic_order": "none"}, "notes_on_the_results": {"notes": ["Without the coupling, the conduction edge at the zone-boundary point k = (0.5, 0.5, 0) has three levels within 215 meV. With it, the second pair of levels there lies 148 meV higher than the first, and the third 223 meV higher. The closest fit to one threefold level has a split-off energy of 51 meV. That doesn't count as a value, since unrelated levels can fit an energy so far under their spread by chance.", "Without the coupling, the valence edge isn't a threefold level that lies clear of the other bands, so it gets no split-off energy.", "The remaining notes are on the crystal's structure and ground state.", "At its size, the gap in r²SCAN is typically 20 to 40% too narrow, by our tests, and can be under half the real one."]}, "run_times": {"this_property": ["r²SCAN+SOC single point with band energies (19 atoms, 81 k-points, with a search for the band edges over many further k-points): 16 s on 16 vCPUs (AMD EPYC)."]}}